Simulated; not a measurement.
{"formula": "Ba3CaPt2O9", "space_group": "P-3m1", "property": "magnetocrystalline anisotropy and orbital moments", "method": {"name": "r²SCAN with spin–orbit coupling, by second variation with a local stand-in for r²SCAN's exchange–correlation kernel in the spins' response", "program": "dft", "known_error": "On 20 ferromagnetic metals in our tests, given their measured structures and orders, it had the measured easy direction for 15 and the anisotropy constant within a factor of two for 10, but another order can reverse its sign."}, "notes": ["These values belong to the calculated collinear order, which may well not be the real one, and another order would have others.", "The finest k-mesh has 1,944 points, with 122 empty bands and a smearing of 0.1 eV.", "An element's sites are numbered as they come in the structure.", "The remaining notes are on the crystal's structure and ground state.", "Without a U, r²SCAN can turn an insulating oxide or halide with moments into a metal.", "r²SCAN can give a metal moments that are too large, or that the real one lacks, and can choose the wrong order."], "caution": "The crystal's structure or ground state is in some doubt; see the notes after the results.", "structure": {"cell": {"a": 5.843, "c": 7.184}, "sites": [["Ba", "1a", 0, 0, 0], ["Ba", "2d", "1/3", "2/3", 0.3304], ["Ca", "1b", 0, 0, 0.5], ["Pt", "2d", "1/3", "2/3", 0.8392], ["O", "3e", 0.5, 0, 0], ["O", "6i", 0.1782, 0.8218, 0.6835]], "relaxed_in": "r²SCAN", "starting_structure": "a calculated one from the Alexandria database"}, "values": {"anisotropy_constant_MJ_per_m3": null}, "ground_state": {"method": "r²SCAN", "program": "dft", "energy_above_hull_meV_per_atom": 31, "magnetic_order": "ferromagnetic"}, "notes_on_the_results": {"notes": ["None of the figures below is given as a value, since it is an oxide or a halide that comes out as a metal, which is often false and then spoils the anisotropy.", "Spin–orbit coupling is added to the collinear state by second variation. In r²SCAN the spin moments within atomic spheres are Pt 0.33, O1 0.16, O2 0.09 μB. The net spin moment gives μ₀M = 0.11 T.", "The spins come out lying in the plane at right angles to c. Along c they cost 1.16 meV per magnetic atom more, so K = −1.74 MJ/m³, to within about 0.24 from the k-points and their smearing.", "Orbital moments within atomic spheres, in second variation, with the spins along c and then along a, and positive where parallel to the atom's spin: Pt 0.124 and 0.145; O1 0.027 and 0.030; O2 0.015 and 0.016 μB.", "The remaining notes are on the crystal's structure and ground state.", "Another structure of this formula, one built by analogy with a form of Ba₃CaIr₂O₉, in space group C2/c, lies 27 meV per atom below the crystal.", "The Pt ions lie on a symmetry axis and, by a rough count from the net moment, may have their d level partly filled. Uniform strains that split it led to no clearly lower state, but no run started from a Jahn–Teller distortion that alternates from ion to ion. So r²SCAN could have missed a gap that needs such a distortion, or an order of the orbitals or charges.", "The ground state's Fermi level lies about 0.3 eV below a gap of about 1.2 eV, with 2 holes between them for every 15 atoms.", "The moments vanish in a run with spin–orbit coupling, so the magnetic order that is given may exist only without it."]}, "run_times": {"this_property": ["r²SCAN single point with force-theorem magnetic anisotropy, 2 runs (15 atoms, 243 k-points, spin-polarised): 35 s and 92 s (1,944-point k-mesh for the non-self-consistent bands) on 16 vCPUs (AMD EPYC).", "pymatgen, Ewald sums of magnetic dipoles: 1 s on 4 vCPUs (AMD EPYC).", "Together these used 34 vCPU-minutes."]}}